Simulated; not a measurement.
{"formula": "Rb6HgS4", "space_group": "P6_3mc", "property": "band gap under pressure", "method": {"name": "r²SCAN+rVV10, from cells of slightly less and more volume with the shape and atoms relaxed, at 0 K", "program": "dft", "known_error": "In our tests of r²SCAN on nine mostly stiff crystals without moments, the gap's dE/d ln V was on average 1.0 eV from the measured one and its dE/dP 7 meV per GPa, though a soft crystal's error per GPa can be many times that."}, "notes": ["The slopes leave out spin–orbit coupling, which can change them.", "The remaining notes are on the crystal's structure and ground state.", "The gap in r²SCAN+rVV10 is typically 20 to 30% too narrow, by our tests."], "values": {"gap_slope_with_pressure_meV_per_GPa": 48.1, "gap_slope_with_log_volume_eV": -1.07, "least_direct_gap_slope_with_log_volume_eV": -1.06, "hydrostatic_bulk_modulus_GPa": 22.3}, "structure": {"cell": {"a": 10.343, "c": 7.876}, "sites": [["Rb", "6c", 0.1488, 0.8512, 0], ["Rb", "6c", 0.4732, 0.5268, 0.3212], ["Hg", "2b", "1/3", "2/3", 0.6987], ["S", "2b", "1/3", "2/3", 0.0344], ["S", "6c", 0.1937, 0.8063, 0.5999]], "relaxed_in": "r²SCAN+rVV10", "starting_structure": "a calculated one from the Materials Project"}, "ground_state": {"method": "r²SCAN+rVV10", "program": "dft", "energy_above_hull_meV_per_atom": 0, "band_gap_eV": 1.89, "band_gap_with_spin_orbit_eV": 1.87, "magnetic_order": "none"}, "notes_on_the_results": {"notes": ["With 2% less and more volume (steps of 0.02 in ln V), and the shape and atoms relaxed, the pressure changes by +0.46 and −0.43 GPa, which is a bulk modulus of 22.3 GPa. Each 1% of volume changes a by 0.21% and c by 0.58%.", "The r²SCAN+rVV10 gap changes by +21 meV when squeezed and by −22 meV when stretched, so dE/d ln V is −1.07 eV and dE/dP is 48.1 meV per GPa.", "The gap stays direct, so the least direct gap has nearly the same slope."]}, "run_times": {"this_property": ["r²SCAN+rVV10 relaxation in a fixed cell, 7 runs (22 atoms, 80 k-points): from 16 s (1 step) to 40 s (4 steps) on 16 vCPUs (AMD EPYC), summing to 2.9 min.", "r²SCAN+rVV10 single point with band energies, 3 runs (22 atoms, 3×3×3 k-mesh, bands at 18 k-points): 13 to 18 s each on 16 vCPUs (AMD EPYC), summing to 48 s.", "Together these used 59 vCPU-minutes."]}}